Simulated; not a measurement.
{"formula": "Ba5Ir2O10", "space_group": "C222_1", "property": "orbital make-up of the electronic states", "method": {"name": "r²SCAN, with Löwdin's projections of the states", "program": "our DFT code", "known_error": "In our tests on 61 crystals, our DFT code and VASP agreed within 0.05 eV on a centre and 1 point on a share nine times in ten, but another choice of orbitals often changes a share by 10 to 60% of itself, and typically moves a centre by 0.1 eV, or by 0.3 for an early metal's d and 0.7 for a metal's p."}, "notes": ["Our DFT code projects the states on free atoms' orbitals, made orthogonal by Löwdin's method, and our own script averages over energy, so counts and shares are approximate.", "A shell's centre is the mean energy of the middle 80% of its filled states, over all its element's atoms, and its marks are the means around their 10% and 90% points. Its count includes its share of the bonds, so a formally empty shell has one too.", "What a shell has below the lowest energy that is counted, as in the 2s bands of N, O and F, is left out, so its count can be short.", "Energies are from the valence-band top, and states are counted down to −12 eV, or −17 for Ba 5p. A shell may have gaps between its marks, so its centre is a mean and needn't be a level. Weight in a distant band can pull a mark far out, and the centre too.", "The shares of the highest filled and the lowest empty state are means over any states that are degenerate with them. Those within 0.3 eV can differ, since a flatter band nearby can outweigh that state.", "The rest of the states lies in shells that aren't named, such as most elements' outer s, or in no orbital, as between the atoms. Most metals' empty p shells aren't projected on, so their neighbours' counts and shares take in part of that weight.", "The empty d shell of Ba is projected on for the shares, and not for the counts.", "The d shell of Ba is wide enough to take in part of the neighbours' states, so its weight in the filled states can be too high.", "These states are calculated without spin–orbit coupling, which would split Ba 5p and Ir 5d.", "The remaining notes are on the crystal's structure and ground state.", "The magnetic orders were compared without spin–orbit coupling, which is strong on Ir, and can change which is lowest.", "r²SCAN can choose the wrong magnetic order, or give one to a crystal that really has none."], "caution": "The crystal's structure or ground state is in some doubt; see the notes after the results.", "values": {"filled_shells": {"Ba 5p": {"electrons_per_atom": 5.9, "centre_eV": -11.84, "lower_mark_eV": -12.5, "upper_mark_eV": -10.5}, "Ir 5d": {"electrons_per_atom": 6.4, "centre_eV": -4.58, "lower_mark_eV": -6.9, "upper_mark_eV": -0.3}, "O 2p": {"electrons_per_atom": 5.1, "centre_eV": -3.1, "lower_mark_eV": -6.2, "upper_mark_eV": -1.0}}, "shares_within_0.3_eV_of_the_valence_band_top_percent": {"Ir 5d": 47, "O 2p": 45, "Ba 5d": 5, "the rest": 3}, "shares_within_0.3_eV_of_the_conduction_band_bottom_percent": {"Ir 5d": 53, "O 2p": 40, "Ba 5d": 5, "the rest": 2}, "shares_of_the_highest_filled_state_percent": {"O 2p": 48, "Ir 5d": 45, "Ba 5d": 4, "the rest": 3}, "shares_of_the_lowest_empty_state_percent": {"Ir 5d": 51, "O 2p": 39, "Ba 5d": 7, "the rest": 3}}, "structure": {"cell": {"a": 6.002, "b": 10.365, "c": 17.827}, "sites": [["Ba", "4b", 0, 0.1655, 0.25], ["Ba", "8c", 0.0071, 0.4991, 0.3674], ["Ba", "8c", 0.0231, 0.1629, 0.0155], ["Ir", "8c", 0.0072, 0.1673, 0.6782], ["O", "4a", 0.3689, 0, 0], ["O", "4b", 0, 0.6789, 0.25], ["O", "8c", 0.0203, 0.0118, 0.6192], ["O", "8c", 0.2165, 0.2431, 0.8838], ["O", "8c", 0.2345, 0.0959, 0.7508], ["O", "8c", 0.2416, 0.2392, 0.616]], "relaxed_in": "r²SCAN", "starting_structure": "a guess, made by putting other elements into another crystal's structure, and relaxing or resizing it with learned potentials"}, "ground_state": {"method": "r²SCAN", "program": "our DFT code", "energy_above_hull_meV_per_atom": 0, "magnetic_order": "antiferromagnetic"}, "notes_on_the_results": {"notes": ["The highest energy at which Ba 5p holds most of the states is −10.83 eV, and the next band begins 3.40 eV above that.", "The remaining notes are on the crystal's structure and ground state.", "The crystal's relaxation began in space group Cmc2_1 with 34 atoms in the primitive cell, and didn't keep that symmetry.", "The ground state's band edges weren't searched for again with spin–orbit coupling, so its gap with that may be too wide.", "Without a U, the gap in r²SCAN of a compound with moments on an open d shell can be several times too narrow.", "By the formula's charges, its Ir has four 5d electrons, and in an octahedron spin–orbit coupling usually leaves such an ion with no moment (J = 0). So the real crystal may well have no moments on Ir, and no order of them. In our tests K₂OsBr₆ and Ba₂YIrO₆ kept their moments even with the coupling, though both are really non-magnetic (Warzanowski et al., doi:10.1103/PhysRevB.108.125120, 2023; and Hammerath et al., arXiv:1707.06027, 2017)."]}, "run_times": {"this_property": ["Our DFT code, r²SCAN single point with density of states, 2 runs (68 atoms, 45 k-points, 216-point k-mesh for the density of states, spin-polarised): 42 to 45 min each on 16 vCPUs (AMD EPYC).", "Of these, the runs added for the analysis of the shells (methods run: r²SCAN) used 12 vCPU-hours.", "Of these, the runs added for the analysis of the band edges (methods run: r²SCAN) used 11 vCPU-hours.", "A calculation may also rest on runs that weren't added for it."]}}